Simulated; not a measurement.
{"formula": "KSbSe2", "space_group": "P2/c", "property": "relaxed structure and ground state", "method": {"name": "B3LYP", "program": "dft", "in_general": "The crystal is relaxed with density functional theory in a plane-wave PAW code, using B3LYP, a hybrid functional that was fitted to molecules, with a fifth of exact exchange, with spin. DFT starts from a learned potential's guess (PET-MAD or PET-OMat) where that lies near the starting structure, and from the starting structure too where the guess goes far. A few collinear magnetic orders are tried wherever a moment survives, and the relaxation keeps the starting symmetry unless such an order lowers it. All this is at 0 K, for perfectly ordered crystals, without zero-point energy, spin–orbit coupling, a Hubbard U or long-range dispersion forces. Here r²SCAN relaxes each crystal first and searches its magnetic orders. B3LYP then relaxes it again on a coarser k-mesh, and its energy is corrected to the usual mesh by the change that r²SCAN shows between the two. In HSE06, where we tested it, that leaves an error of about 2 meV per atom in an insulator, and up to 20 in a metal. Where both functionals give a crystal no moments and a gap of over 0.15 eV, and r²SCAN shows that the coarser mesh displaces its structure, that is corrected in the same way."}, "structure": {"cell": {"a": 6.79, "b": 6.743, "c": 13.725, "beta": 113.41}, "sites": [["K", "4g", 0.1328, 0.2369, 0.1218], ["Sb", "4g", 0.4233, 0.3045, 0.8785], ["Se", "4g", 0.2152, 0.2743, 0.6427], ["Se", "4g", 0.3768, 0.3139, 0.3865]], "relaxed_in": "B3LYP", "starting_structure": "a measured one from the Crystallography Open Database", "before_relaxation": {"space_group": "P-1", "cell": {"a": 6.445, "b": 6.45, "c": 12.481, "alpha": 99.25, "beta": 99.44, "gamma": 103.16}, "sites": [["K", "2i", 0.0637, 0.3241, 0.1536], ["K", "2i", 0.4159, 0.7264, 0.5868], ["Sb", "2i", 0.0792, 0.1955, 0.6512], ["Sb", "2i", 0.4912, 0.7759, 0.086], ["Se", "2i", 0.0631, 0.2142, 0.4057], ["Se", "2i", 0.1036, 0.2157, 0.8792], ["Se", "2i", 0.4758, 0.8173, 0.8646], ["Se", "2i", 0.4909, 0.2526, 0.6762]]}}, "values": {"volume_Å3_per_atom": 36.04, "density_g_per_cm3": 3.67, "band_gap_eV": 2.3, "least_direct_gap_eV": 2.38, "magnetic_order": "none"}, "measured": ["The calculation began from the structure of COD 7221206 (Zeitschrift für Naturforschung B 32, 1346, 1977)."], "notes_on_the_results": {"notes": ["Relaxed KSbSe₂: space group P2/c, 16 atoms in the primitive cell, 36.04 Å³ per atom, 3.67 g/cm³", "The crystal began in space group P-1 with 16 atoms in the primitive cell, and ended within 0.03 Å of this higher symmetry.", "Neighbours: K has 6 Se at 3.34 to 3.49 Å [KSe₆ octahedron, angles 72 to 106°]. Sb has 4 Se (2 at 2.59 to 2.60 and 2 at 2.96 to 2.98 Å, the nearest two 103° apart) [SbSe₄, with angles of 86 to 177°]. Se1 has 2 Sb at 2.59 and 2.98 Å (93° apart) and 3 K (1 at 3.34, 1 at 3.47 and 1 at 3.49 Å). Se2 has 2 Sb at 2.60 and 2.96 Å (93° apart) and 3 K (1 at 3.38, 1 at 3.42 and 1 at 3.46 Å).", "Elemental Sb couldn't be calculated in B3LYP, so there is no formation energy.", "Magnetism: no moments.", "r²SCAN had relaxed the crystal to 31.54 Å³ per atom.", "Band gap (B3LYP): 2.30 eV, indirect, from the zone-boundary point k = (0, 0.5, 0) to the zone-boundary point k = (0.5, 0.5, 0). The least direct gap is 2.38 eV, at the zone-boundary point k = (0.5, 0.5, 0). On this structure r²SCAN's gap is 1.47 eV, and its least direct gap is 1.57 eV. Here k is in the reciprocal axes of the conventional cell."]}, "run_times": {"this_calculation": ["r²SCAN single point, 3 runs (16 atoms): from 10 s (72 k-points) to 21 s (100 k-points) on 16 vCPUs, summing to 47 s.", "r²SCAN single point (16 atoms, 12 k-points): 6 s on 4 vCPUs (AMD EPYC).", "r²SCAN relaxation (16 atoms, 24 k-points, 9 steps): 27 s on 16 vCPUs (Intel Xeon).", "B3LYP relaxation (16 atoms, 18 k-points, 11 steps): 4.3 min on 32 vCPUs (AMD EPYC).", "B3LYP relaxation (16 atoms, 12 k-points, 5 steps): 75 s on 16 vCPUs (AMD EPYC).", "r²SCAN single point with band energies, 3 runs (16 atoms, 16 k-points): from 6 s (bands at 15 k-points) to 17 s (bands at 62 k-points) on 16 vCPUs, summing to 39 s.", "B3LYP single point with band energies (16 atoms, 24 k-points, bands at 3 k-points): 31 s on 32 vCPUs (AMD EPYC).", "Together these used 3.4 vCPU-hours."]}}